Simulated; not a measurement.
{"material": "amorphous Sc₀.₉Mg₀.₁O₁.₄₅ on InP", "family": "amorphous insulators on silicon, germanium and other cubic channels", "design": {"channel": "InP", "host": "Sc", "guest": "Mg", "share": 0.1, "nitrogen": 0}, "what": "one periodic stack of amorphous Sc₀.₉Mg₀.₁O₁.₄₅ and InP(001), with two interfaces", "formula": "In48Mg6Sc54O99P40", "method": "A stack is periodic, with two abrupt interfaces on InP(001), and has no native oxide, interlayer, hydrogen or fixed charge. Both of the channel's faces end in In. The insulator has just enough extra anions to take the electrons of the faces' cut bonds. The insulator was melted and quenched between the faces by the learned potential PET-MAD, with every mass set to 25 u, under restraints that keep the channel whole, its back bonds free of anions, the anions apart and the film unpolarised. Then r²SCAN relaxed it for up to about eight steps at one k-point, with the channel's inner planes held, and lined up the two sides by the potentials at their atoms. The insulator's edges are medians over 6 cells of the glass alone, which PET-MAD quenched and r²SCAN relaxed. They are from PBE0 with 1/ε∞ of exact exchange, in one snapshot of PET-MAD's zero-point and 300 K vibrations. The channel's edges are HSE06's at r²SCAN's lattice, with the valence edge raised as spin–orbit coupling raises r²SCAN's. The code is our DFT code, but for the channel's lattice and spin–orbit shift and the glass's ε∞, which are VASP's.", "check_against_measurements": {"summary": "This method failed its check, against internal photoemission from one group on 12 channels and photoemission from seven groups on silicon. Between channels, a change in the insulator's conduction edge over the channel's valence edge was 0.68 eV off (root mean square), where 0.5 was allowed and predicting no change gives 0.70. A change of insulator was 0.69 eV off for electrons, against 0.64, and 0.87 for holes, against 0.92. Without silica, both were about twice as far off as predicting no change. Against internal photoemission, the conduction edges of insulators other than silica lay 0.5 eV too low on silicon, on average, and 0.5 eV too high on germanium. Barriers for holes were 0.7 eV too high on average, and Al₂O₃'s and HfO₂'s on silicon 0.9 to 2.3 eV too high. Nine of the alloy channels weren't compared, SiGe among them. The channel's gap, which the barrier for electrons subtracts, is unchecked, as are the density, the permittivity and the bonds.", "properties": {}}, "caveats": ["The potential feels no long-range field, and it sets where the ions near the interface end up, and so the interface's dipole. Melting eight pairs again in r²SCAN moved their mean barriers by up to 0.7 eV, and the standard errors leave that out.", "A stack has a gap if r²SCAN gives it over 0.3 eV at its one k-point. The others are averaged in, and the mean is unsound if they are the majority.", "By our own rule, a cell is partly crystallised if its cations' strongest Bragg peak is over half a perfect crystal's. Glassy ones have 0.15 to 0.4 of it, and some lie between.", "The hybrid's gaps of these glasses can miss those of real films by about 2 eV either way. Silica's is 9.9 eV against a measured 8.9 (Afanas'ev and Stesmans, 2000)."], "this_stack": {"electron_barrier_ev": 2.379, "hole_barrier_ev": 2.256, "r2scan_gap_at_one_k_point_ev": 1.804}, "mean_of_all_stacks": {"electron_barrier_ev": 2.649, "hole_barrier_ev": 1.986, "percent_with_a_gap": 100.0}, "partly_crystallised": false, "strongest_bragg_peak_of_the_cations": 0.204, "mean_atom_of_the_channel_faces": {"bonds_to_insulator_anions": 2.188, "bonds_to_insulator_cations": 0.625, "bonds_along_the_face": 0.0, "share_with_under_four_bonds": 0.0}, "largest_force_left_ev_angstrom": 0.096, "quench_ps": 13.8, "structure_from_learned_potential": {"lattice_angstrom": [[11.81, 0.0, 0.0], [0.0, 11.81, 0.0], [0.0, 0.0, 32.635]], "sites_fractional": [["In", 0.0161, 0.0265, 0.4606], ["In", 0.2843, 0.2897, 0.4432], ["In", 0.9724, 0.5004, 0.4577], ["In", 0.2557, 0.7663, 0.4396], ["In", 0.4841, 0.9914, 0.4517], ["In", 0.7472, 0.2683, 0.463], ["In", 0.5062, 0.517, 0.454], ["In", 0.7066, 0.7356, 0.4603], ["P", 0.1172, 0.384, 0.4081], ["P", 0.3817, 0.1304, 0.4052], ["P", 0.1133, 0.8896, 0.4045], ["P", 0.3786, 0.625, 0.4036], ["P", 0.6266, 0.3789, 0.4107], ["P", 0.8697, 0.1327, 0.4151], ["P", 0.6268, 0.8786, 0.4094], ["P", 0.8632, 0.6348, 0.4113], ["In", 0.9979, 0.2484, 0.3642], ["In", 0.2498, 0.0023, 0.361], ["In", 0.9967, 0.75, 0.3629], ["In", 0.2477, 0.4998, 0.3611], ["In", 0.5092, 0.256, 0.3615], ["In", 0.7565, 0.0053, 0.3647], ["In", 0.5035, 0.7543, 0.3613], ["In", 0.7512, 0.5019, 0.3633], ["P", 0.125, 0.125, 0.3166], ["P", 0.375, 0.375, 0.3166], ["P", 0.125, 0.625, 0.3166], ["P", 0.375, 0.875, 0.3166], ["P", 0.625, 0.125, 0.3166], ["P", 0.875, 0.375, 0.3166], ["P", 0.625, 0.625, 0.3166], ["P", 0.875, 0.875, 0.3166], ["In", 0.0, 0.0, 0.2714], ["In", 0.25, 0.25, 0.2714], ["In", 0.0, 0.5, 0.2714], ["In", 0.25, 0.75, 0.2714], ["In", 0.5, 0.0, 0.2714], ["In", 0.75, 0.25, 0.2714], ["In", 0.5, 0.5, 0.2714], ["In", 0.75, 0.75, 0.2714], ["P", 0.125, 0.375, 0.2262], ["P", 0.375, 0.125, 0.2262], ["P", 0.125, 0.875, 0.2262], ["P", 0.375, 0.625, 0.2262], ["P", 0.625, 0.375, 0.2262], ["P", 0.875, 0.125, 0.2262], ["P", 0.625, 0.875, 0.2262], ["P", 0.875, 0.625, 0.2262], ["In", 0.0, 0.25, 0.1809], ["In", 0.25, 0.0, 0.1809], ["In", 0.0, 0.75, 0.1809], ["In", 0.25, 0.5, 0.1809], ["In", 0.5, 0.25, 0.1809], ["In", 0.75, 0.0, 0.1809], ["In", 0.5, 0.75, 0.1809], ["In", 0.75, 0.5, 0.1809], ["P", 0.125, 0.125, 0.1357], ["P", 0.375, 0.375, 0.1357], ["P", 0.125, 0.625, 0.1357], ["P", 0.375, 0.875, 0.1357], ["P", 0.625, 0.125, 0.1357], ["P", 0.875, 0.375, 0.1357], ["P", 0.625, 0.625, 0.1357], ["P", 0.875, 0.875, 0.1357], ["In", 0.9978, 0.0021, 0.0885], ["In", 0.2567, 0.2438, 0.0922], ["In", 0.0015, 0.4952, 0.0913], ["In", 0.26, 0.7435, 0.0917], ["In", 0.5116, 0.9918, 0.0883], ["In", 0.7589, 0.2437, 0.0868], ["In", 0.5054, 0.4947, 0.0893], ["In", 0.7469, 0.7552, 0.0897], ["P", 0.1348, 0.373, 0.049], ["P", 0.3854, 0.124, 0.0456], ["P", 0.1336, 0.8684, 0.0477], ["P", 0.3869, 0.6284, 0.0447], ["P", 0.6299, 0.3672, 0.04], ["P", 0.8892, 0.128, 0.0372], ["P", 0.6409, 0.8807, 0.0375], ["P", 0.8689, 0.6177, 0.0474], ["In", 0.0488, 0.2411, 0.9965], ["In", 0.2457, 0.0031, 0.0049], ["In", 0.9984, 0.7461, 0.0082], ["In", 0.2576, 0.4972, 0.0035], ["In", 0.4754, 0.2688, 0.9961], ["In", 0.7783, 0.0018, 0.9823], ["In", 0.5298, 0.7322, 0.9942], ["In", 0.7405, 0.5132, 0.9972], ["Sc", 0.4557, 0.5323, 0.9359], ["O", 0.7501, 0.1596, 0.7785], ["O", 0.4333, 0.5164, 0.877], ["O", 0.0555, 0.8256, 0.7335], ["Sc", 0.3976, 0.8018, 0.6991], ["O", 0.5007, 0.0066, 0.5199], ["O", 0.6252, 0.6031, 0.4892], ["O", 0.1698, 0.7259, 0.4933], ["Sc", 0.187, 0.9635, 0.7517], ["Sc", 0.3453, 0.6907, 0.5854], ["O", 0.8778, 0.2179, 0.8746], ["O", 0.6694, 0.3652, 0.9021], ["O", 0.3868, 0.8534, 0.4666], ["O", 0.7237, 0.8271, 0.5171], ["O", 0.9955, 0.784, 0.6585], ["Sc", 0.3613, 0.3071, 0.6996], ["Mg", 0.4585, 0.6645, 0.8468], ["Sc", 0.95, 0.4921, 0.8113], ["Mg", 0.477, 0.1569, 0.6359], ["Sc", 0.943, 0.9255, 0.6981], ["O", 0.7719, 0.6585, 0.6808], ["Sc", 0.3149, 0.9839, 0.6074], ["Sc", 0.7097, 0.3296, 0.7726], ["O", 0.0407, 0.182, 0.4956], ["O", 0.1929, 0.9467, 0.6479], ["Sc", 0.7268, 0.5448, 0.8942], ["Mg", 0.6551, 0.279, 0.6751], ["O", 0.6088, 0.5885, 0.962], ["Sc", 0.2687, 0.4138, 0.5274], ["O", 0.907, 0.7517, 0.8178], ["O", 0.8056, 0.5429, 0.8408], ["Sc", 0.8861, 0.7794, 0.5372], ["O", 0.8124, 0.8751, 0.7494], ["O", 0.5103, 0.2669, 0.8397], ["O", 0.2817, 0.855, 0.5667], ["Sc", 0.7406, 0.6941, 0.8196], ["Sc", 0.6279, 0.9125, 0.557], ["O", 0.5478, 0.2231, 0.5866], ["Sc", 0.3887, 0.8302, 0.9226], ["Sc", 0.0457, 0.2816, 0.8824], ["O", 0.0994, 0.4573, 0.5038], ["O", 0.7222, 0.3849, 0.7157], ["O", 0.1563, 0.5653, 0.7022], ["Sc", 0.9826, 0.8944, 0.8343], ["O", 0.8695, 0.3519, 0.793], ["Sc", 0.4951, 0.0425, 0.7255], ["O", 0.9253, 0.62, 0.5114], ["O", 0.6482, 0.4805, 0.5686], ["O", 0.3469, 0.9557, 0.7238], ["O", 0.9783, 0.0275, 0.6445], ["O", 0.7553, 0.2872, 0.6272], ["O", 0.9091, 0.8794, 0.983], ["Sc", 0.5104, 0.969, 0.8422], ["O", 0.0048, 0.677, 0.9496], ["O", 0.651, 0.2208, 0.5132], ["Sc", 0.1709, 0.3031, 0.7806], ["Sc", 0.2546, 0.5615, 0.7573], ["Sc", 0.7138, 0.2065, 0.5719], ["O", 0.0853, 0.0082, 0.569], ["O", 0.863, 0.0203, 0.8294], ["O", 0.3027, 0.7142, 0.6492], ["Sc", 0.8364, 0.5139, 0.7061], ["O", 0.4033, 0.5888, 0.7954], ["Sc", 0.1954, 0.0815, 0.8365], ["O", 0.4872, 0.756, 0.5547], ["Sc", 0.6623, 0.8116, 0.897], ["O", 0.2734, 0.7319, 0.734], ["O", 0.1317, 0.9431, 0.8095], ["O", 0.3791, 0.3533, 0.5694], ["Sc", 0.8192, 0.7607, 0.6308], ["O", 0.4367, 0.8231, 0.8645], ["O", 0.2474, 0.1234, 0.7812], ["O", 0.2554, 0.5712, 0.5565], ["O", 0.5428, 0.0227, 0.7844], ["O", 0.0683, 0.0468, 0.7193], ["Sc", 0.5199, 0.4012, 0.5991], ["O", 0.5459, 0.8406, 0.942], ["Sc", 0.3779, 0.5577, 0.6665], ["Sc", 0.637, 0.9619, 0.6478], ["O", 0.154, 0.2973, 0.5575], ["Sc", 0.1802, 0.1325, 0.5288], ["O", 0.5813, 0.4365, 0.786], ["O", 0.0858, 0.2625, 0.6401], ["O", 0.3099, 0.1706, 0.6544], ["O", 0.1273, 0.4714, 0.7848], ["O", 0.0161, 0.897, 0.8902], ["O", 0.1898, 0.1507, 0.975], ["O", 0.6534, 0.8122, 0.6084], ["Sc", 0.0112, 0.5127, 0.9308], ["Sc", 0.1018, 0.6168, 0.5316], ["O", 0.1833, 0.1819, 0.888], ["O", 0.9491, 0.4355, 0.6702], ["O", 0.6712, 0.8654, 0.834], ["O", 0.8918, 0.8743, 0.5894], ["Sc", 0.1278, 0.1069, 0.6674], ["O", 0.7469, 0.1522, 0.943], ["Sc", 0.8141, 0.2983, 0.9263], ["Sc", 0.6912, 0.7778, 0.7156], ["Sc", 0.5242, 0.5669, 0.7522], ["O", 0.6538, 0.6796, 0.7653], ["Sc", 0.9151, 0.0446, 0.5873], ["O", 0.7746, 0.9261, 0.9207], ["O", 0.0181, 0.4462, 0.8713], ["O", 0.1864, 0.0003, 0.4905], ["Sc", 0.9968, 0.3173, 0.5294], ["O", 0.4933, 0.6591, 0.6992], ["O", 0.9669, 0.8957, 0.5019], ["Sc", 0.8934, 0.1899, 0.8137], ["O", 0.3666, 0.0681, 0.8507], ["O", 0.4789, 0.9866, 0.6191], ["Sc", 0.2992, 0.1301, 0.9262], ["O", 0.2722, 0.4148, 0.6491], ["O", 0.6226, 0.0697, 0.8704], ["O", 0.8611, 0.3881, 0.4925], ["O", 0.313, 0.2219, 0.5013], ["O", 0.8964, 0.2075, 0.569], ["Mg", 0.3986, 0.8683, 0.5239], ["O", 0.561, 0.8871, 0.6999], ["O", 0.7221, 0.0384, 0.5857], ["O", 0.3775, 0.4753, 0.7228], ["O", 0.7911, 0.7045, 0.9058], ["O", 0.0611, 0.7533, 0.5662], ["O", 0.7827, 0.8916, 0.6707], ["Sc", 0.1185, 0.4082, 0.6802], ["O", 0.7907, 0.6587, 0.5779], ["Sc", 0.4519, 0.182, 0.5372], ["O", 0.0639, 0.2149, 0.8203], ["O", 0.5972, 0.1134, 0.6768], ["O", 0.3236, 0.333, 0.8019], ["O", 0.3827, 0.6781, 0.9485], ["O", 0.3972, 0.4158, 0.9749], ["Sc", 0.065, 0.874, 0.6124], ["O", 0.19, 0.3015, 0.7195], ["Sc", 0.1296, 0.874, 0.5242], ["O", 0.3085, 0.9665, 0.9454], ["Sc", 0.7295, 0.9869, 0.7919], ["Mg", 0.9342, 0.7398, 0.7603], ["O", 0.3658, 0.4284, 0.4762], ["O", 0.468, 0.5747, 0.6107], ["O", 0.4539, 0.201, 0.9367], ["Sc", 0.4092, 0.1813, 0.7991], ["O", 0.9877, 0.3057, 0.9414], ["O", 0.3162, 0.1248, 0.5731], ["Sc", 0.9146, 0.8122, 0.9257], ["Sc", 0.145, 0.7265, 0.6916], ["Mg", 0.786, 0.0629, 0.8876], ["O", 0.6177, 0.6559, 0.8638], ["O", 0.9294, 0.4329, 0.5742], ["Sc", 0.81, 0.5136, 0.5442], ["Sc", 0.2514, 0.2817, 0.6087], ["O", 0.1523, 0.4862, 0.9559], ["O", 0.906, 0.578, 0.7558], ["Sc", 0.4505, 0.4224, 0.8268], ["O", 0.8336, 0.4748, 0.9441], ["Sc", 0.9177, 0.3281, 0.6217], ["Sc", 0.5753, 0.2205, 0.8929], ["O", 0.4476, 0.2046, 0.738], ["O", 0.4996, 0.3367, 0.6575], ["Sc", 0.6092, 0.6526, 0.5778]]}, "structure_after_r2scan": {"lattice_angstrom": [[11.81, 0.0, 0.0], [0.0, 11.81, 0.0], [0.0, 0.0, 32.635]], "sites_fractional": [["In", 0.0032, 0.0207, 0.4612], ["In", 0.2802, 0.2882, 0.4438], ["In", 0.962, 0.498, 0.4579], ["In", 0.2477, 0.763, 0.4416], ["In", 0.4766, 0.9841, 0.4538], ["In", 0.7403, 0.2643, 0.4619], ["In", 0.5018, 0.5116, 0.4561], ["In", 0.704, 0.7295, 0.4605], ["P", 0.113, 0.3832, 0.4088], ["P", 0.3796, 0.1284, 0.4067], ["P", 0.1098, 0.8893, 0.4052], ["P", 0.3747, 0.6231, 0.4057], ["P", 0.6213, 0.3781, 0.4103], ["P", 0.8645, 0.1308, 0.4141], ["P", 0.6214, 0.8758, 0.4106], ["P", 0.8605, 0.6354, 0.4109], ["In", 0.9966, 0.2468, 0.3644], ["In", 0.248, 0.0006, 0.3618], ["In", 0.9965, 0.7496, 0.3629], ["In", 0.2456, 0.4976, 0.3619], ["In", 0.506, 0.2528, 0.3617], ["In", 0.7522, 0.0016, 0.3647], ["In", 0.4996, 0.751, 0.3622], ["In", 0.7494, 0.5006, 0.3635], ["P", 0.125, 0.125, 0.3166], ["P", 0.375, 0.375, 0.3166], ["P", 0.125, 0.625, 0.3166], ["P", 0.375, 0.875, 0.3166], ["P", 0.625, 0.125, 0.3166], ["P", 0.875, 0.375, 0.3166], ["P", 0.625, 0.625, 0.3166], ["P", 0.875, 0.875, 0.3166], ["In", 0.0, 0.0, 0.2714], ["In", 0.25, 0.25, 0.2714], ["In", 0.0, 0.5, 0.2714], ["In", 0.25, 0.75, 0.2714], ["In", 0.5, 0.0, 0.2714], ["In", 0.75, 0.25, 0.2714], ["In", 0.5, 0.5, 0.2714], ["In", 0.75, 0.75, 0.2714], ["P", 0.125, 0.375, 0.2262], ["P", 0.375, 0.125, 0.2262], ["P", 0.125, 0.875, 0.2262], ["P", 0.375, 0.625, 0.2262], ["P", 0.625, 0.375, 0.2262], ["P", 0.875, 0.125, 0.2262], ["P", 0.625, 0.875, 0.2262], ["P", 0.875, 0.625, 0.2262], ["In", 0.0, 0.25, 0.1809], ["In", 0.25, 0.0, 0.1809], ["In", 0.0, 0.75, 0.1809], ["In", 0.25, 0.5, 0.1809], ["In", 0.5, 0.25, 0.1809], ["In", 0.75, 0.0, 0.1809], ["In", 0.5, 0.75, 0.1809], ["In", 0.75, 0.5, 0.1809], ["P", 0.125, 0.125, 0.1357], ["P", 0.375, 0.375, 0.1357], ["P", 0.125, 0.625, 0.1357], ["P", 0.375, 0.875, 0.1357], ["P", 0.625, 0.125, 0.1357], ["P", 0.875, 0.375, 0.1357], ["P", 0.625, 0.625, 0.1357], ["P", 0.875, 0.875, 0.1357], ["In", 0.9955, 0.0033, 0.0882], ["In", 0.2524, 0.2476, 0.0915], ["In", 0.0024, 0.4935, 0.091], ["In", 0.2566, 0.7462, 0.0921], ["In", 0.509, 0.993, 0.0889], ["In", 0.7575, 0.2439, 0.0864], ["In", 0.5046, 0.4931, 0.089], ["In", 0.7471, 0.7548, 0.0896], ["P", 0.1362, 0.3785, 0.0467], ["P", 0.3781, 0.1204, 0.0463], ["P", 0.1267, 0.8652, 0.0472], ["P", 0.3802, 0.6263, 0.0457], ["P", 0.6219, 0.3615, 0.0393], ["P", 0.8862, 0.1276, 0.0365], ["P", 0.6351, 0.8787, 0.0384], ["P", 0.8632, 0.6116, 0.0475], ["In", 0.0464, 0.244, 0.9955], ["In", 0.2386, 0.0017, 0.0053], ["In", 0.9898, 0.7423, 0.008], ["In", 0.2537, 0.5082, 0.9976], ["In", 0.4619, 0.2624, 0.9957], ["In", 0.7663, 0.9969, 0.9843], ["In", 0.5227, 0.7253, 0.9979], ["In", 0.7313, 0.5093, 0.9972], ["Sc", 0.4508, 0.5231, 0.935], ["O", 0.7236, 0.1519, 0.7811], ["O", 0.4138, 0.5058, 0.8769], ["O", 0.0313, 0.8168, 0.7343], ["Sc", 0.3731, 0.7939, 0.7006], ["O", 0.4876, 0.0029, 0.5223], ["O", 0.6327, 0.59, 0.4896], ["O", 0.1567, 0.7215, 0.4944], ["Sc", 0.1642, 0.9489, 0.753], ["Sc", 0.3236, 0.6849, 0.5871], ["O", 0.8566, 0.21, 0.8757], ["O", 0.6495, 0.3595, 0.9041], ["O", 0.3782, 0.8482, 0.4696], ["O", 0.7108, 0.8257, 0.5169], ["O", 0.9752, 0.7784, 0.6589], ["Sc", 0.3408, 0.2965, 0.7002], ["Mg", 0.4373, 0.6536, 0.848], ["Sc", 0.9288, 0.4832, 0.8109], ["Mg", 0.4608, 0.1524, 0.6369], ["Sc", 0.9237, 0.919, 0.698], ["O", 0.7501, 0.6519, 0.681], ["Sc", 0.2945, 0.9829, 0.6106], ["Sc", 0.6871, 0.3215, 0.7742], ["O", 0.0175, 0.1748, 0.4977], ["O", 0.1702, 0.9435, 0.6501], ["Sc", 0.7122, 0.5357, 0.8939], ["Mg", 0.6356, 0.2714, 0.6763], ["O", 0.5982, 0.5861, 0.9634], ["Sc", 0.2506, 0.4081, 0.5279], ["O", 0.8841, 0.7424, 0.8187], ["O", 0.784, 0.5354, 0.8398], ["Sc", 0.8711, 0.7753, 0.5381], ["O", 0.7849, 0.8656, 0.7521], ["O", 0.4885, 0.2569, 0.8408], ["O", 0.2636, 0.8523, 0.5695], ["Sc", 0.7166, 0.6877, 0.8204], ["Sc", 0.6176, 0.9107, 0.5569], ["O", 0.5285, 0.2177, 0.5863], ["Sc", 0.3635, 0.8093, 0.9254], ["Sc", 0.0256, 0.2731, 0.8826], ["O", 0.0833, 0.4537, 0.5048], ["O", 0.7012, 0.3769, 0.7173], ["O", 0.1497, 0.5556, 0.7], ["Sc", 0.9581, 0.8856, 0.8348], ["O", 0.8473, 0.3424, 0.7941], ["Sc", 0.4731, 0.0329, 0.7266], ["O", 0.9076, 0.6178, 0.5118], ["O", 0.6228, 0.4796, 0.5704], ["O", 0.3246, 0.9476, 0.7248], ["O", 0.9587, 0.0227, 0.6461], ["O", 0.7324, 0.2858, 0.628], ["O", 0.8956, 0.8732, 0.984], ["Sc", 0.4861, 0.9583, 0.8451], ["O", 0.9902, 0.6708, 0.9494], ["O", 0.6498, 0.2178, 0.5131], ["Sc", 0.1492, 0.2884, 0.7803], ["Sc", 0.2333, 0.5536, 0.7585], ["Sc", 0.6964, 0.2027, 0.5722], ["O", 0.0662, 0.003, 0.5701], ["O", 0.8382, 0.0116, 0.8309], ["O", 0.2761, 0.712, 0.6512], ["Sc", 0.8131, 0.5067, 0.7064], ["O", 0.3807, 0.5804, 0.796], ["Sc", 0.1706, 0.0714, 0.8377], ["O", 0.4665, 0.7445, 0.5564], ["Sc", 0.6405, 0.8, 0.8993], ["O", 0.2459, 0.7278, 0.7363], ["O", 0.1082, 0.9324, 0.8108], ["O", 0.3575, 0.3459, 0.5711], ["Sc", 0.8001, 0.7555, 0.6313], ["O", 0.415, 0.8105, 0.8675], ["O", 0.2264, 0.1109, 0.7828], ["O", 0.2345, 0.5648, 0.5586], ["O", 0.5148, 0.0137, 0.7869], ["O", 0.0464, 0.0373, 0.7215], ["Sc", 0.4975, 0.3965, 0.6008], ["O", 0.5211, 0.8209, 0.944], ["Sc", 0.3418, 0.5504, 0.6689], ["Sc", 0.6162, 0.9554, 0.6489], ["O", 0.1326, 0.2936, 0.5584], ["Sc", 0.1585, 0.1288, 0.5297], ["O", 0.5579, 0.4268, 0.7869], ["O", 0.0642, 0.2569, 0.6407], ["O", 0.2897, 0.1597, 0.654], ["O", 0.1054, 0.4585, 0.7827], ["O", 0.99, 0.8929, 0.8906], ["O", 0.1818, 0.1459, 0.9744], ["O", 0.6342, 0.8097, 0.6092], ["Sc", 0.996, 0.506, 0.9301], ["Sc", 0.0842, 0.6127, 0.5322], ["O", 0.1595, 0.1704, 0.889], ["O", 0.9288, 0.4306, 0.6712], ["O", 0.6456, 0.8556, 0.836], ["O", 0.8739, 0.8701, 0.5906], ["Sc", 0.1073, 0.1033, 0.6704], ["O", 0.7279, 0.1447, 0.9442], ["Sc", 0.7962, 0.2902, 0.9278], ["Sc", 0.6702, 0.7714, 0.7166], ["Sc", 0.5013, 0.5567, 0.7528], ["O", 0.6313, 0.6699, 0.7657], ["Sc", 0.8979, 0.0406, 0.5887], ["O", 0.7512, 0.9165, 0.9233], ["O", 0.9978, 0.4385, 0.8705], ["O", 0.173, 0.9962, 0.4922], ["Sc", 0.9757, 0.3144, 0.5302], ["O", 0.4623, 0.6493, 0.7012], ["O", 0.9534, 0.8895, 0.5022], ["Sc", 0.8703, 0.1806, 0.815], ["O", 0.3425, 0.0593, 0.8547], ["O", 0.4585, 0.9824, 0.6212], ["Sc", 0.2855, 0.1163, 0.9234], ["O", 0.2516, 0.4027, 0.6506], ["O", 0.6018, 0.0605, 0.8713], ["O", 0.8487, 0.3866, 0.4908], ["O", 0.2907, 0.2217, 0.5026], ["O", 0.8788, 0.2038, 0.5715], ["Mg", 0.3833, 0.8651, 0.5272], ["O", 0.5385, 0.878, 0.7007], ["O", 0.7053, 0.0344, 0.5871], ["O", 0.3542, 0.4627, 0.7245], ["O", 0.7726, 0.6964, 0.906], ["O", 0.044, 0.7493, 0.567], ["O", 0.7623, 0.8844, 0.6723], ["Sc", 0.0965, 0.3965, 0.6813], ["O", 0.7698, 0.6553, 0.5784], ["Sc", 0.4267, 0.1765, 0.5392], ["O", 0.0413, 0.2036, 0.8208], ["O", 0.5784, 0.106, 0.6786], ["O", 0.3, 0.3202, 0.8029], ["O", 0.3542, 0.6541, 0.9497], ["O", 0.3912, 0.4116, 0.9746], ["Sc", 0.0474, 0.8698, 0.6131], ["O", 0.1666, 0.2819, 0.7187], ["Sc", 0.1152, 0.8692, 0.5252], ["O", 0.2948, 0.9543, 0.9462], ["Sc", 0.7033, 0.9787, 0.7945], ["Mg", 0.9084, 0.7332, 0.761], ["O", 0.3598, 0.4243, 0.4786], ["O", 0.4416, 0.5685, 0.6143], ["O", 0.4362, 0.1927, 0.9367], ["Sc", 0.3874, 0.1688, 0.8005], ["O", 0.9703, 0.2992, 0.9415], ["O", 0.2947, 0.1186, 0.5733], ["Sc", 0.8941, 0.8045, 0.9269], ["Sc", 0.1228, 0.7184, 0.692], ["Mg", 0.7645, 0.0524, 0.8896], ["O", 0.597, 0.6454, 0.8658], ["O", 0.8997, 0.4283, 0.5732], ["Sc", 0.7825, 0.514, 0.5415], ["Sc", 0.2289, 0.274, 0.6094], ["O", 0.1374, 0.4741, 0.9544], ["O", 0.8867, 0.5703, 0.7554], ["Sc", 0.427, 0.4113, 0.8272], ["O", 0.8192, 0.4685, 0.9435], ["Sc", 0.8944, 0.326, 0.6215], ["Sc", 0.5569, 0.2132, 0.8936], ["O", 0.424, 0.1936, 0.7393], ["O", 0.4787, 0.3236, 0.6587], ["Sc", 0.5864, 0.6484, 0.5827]]}, "definitions": "The barrier for holes is the channel's valence edge less the insulator's, and that for electrons is the insulator's conduction edge less the channel's. By our own rule, the glass's valence edge passes over one filled level for every 20 anions, which in oxides usually puts it 0.2 to 0.7 eV under the highest, and with nitrogen can put it further. Its conduction edge passes over up to as many empty levels that are spread over fewer than ten atoms.", "run_times": ["r²SCAN and HSE06 on the channel's crystal in our DFT code (8 atoms): 28 s on 16 vCPUs (AMD EPYC).", "melt, quench and vibrations of the glass with PET-MAD, 6 runs (108 atoms): 917 to 2,908 s each on 4 vCPUs (AMD EPYC, Intel Xeon).", "r²SCAN relaxation of the glass in our DFT code, 6 runs (108 atoms): 104 to 347 s each on 16 vCPUs (AMD EPYC, Intel Xeon).", "levels of the glass in our DFT code, once with HSE06 and twice with dielectric-dependent PBE0, 6 runs (108 atoms): 238 to 462 s each on 16 vCPUs (AMD EPYC).", "melt and quench of the insulator on the channel with PET-MAD, 10 runs (247 atoms): 612 to 2,354 s each on 16 vCPUs (AMD EPYC, Intel Xeon).", "r²SCAN relaxation of the stack in our DFT code, 10 runs (247 atoms): 289 to 484 s each on 16 vCPUs (AMD EPYC, Intel Xeon)."]}